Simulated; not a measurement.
{"formula": "BaRh", "space_group": "R-3m", "property": "magnetic ground state among collinear orders", "method": {"name": "r²SCAN+rVV10", "program": "dft", "known_error": "On metals with no moment on V to Ni or in an f shell in our tests, it told rightly whether a magnet has a net moment or is an antiferromagnet in 4 of 7, gave moments to 7 of 18 that have no magnetic order, and made weak magnets' moments several times too large. Its competing phases and elements may have used one too. Put on one zero, their energies agreed within 0.13 meV per atom in nine of ten, but about one magnetic run in fifty ended in another state."}, "notes": ["The moments are spins alone, and a site's is that within a sphere whose radius is about 0.4 of its atom's shortest bond.", "r²SCAN+rVV10 can give a metal moments that are too large, or that the real one lacks, and can choose the wrong order."], "caution": "Some of these results are doubtful; see the notes after them.", "structure": {"cell": {"a": 4.386, "c": 25.394}, "sites": [["Ba", "6c", 0, 0, 0.0817], ["Rh", "6c", 0, 0, 0.3332]], "relaxed_in": "r²SCAN+rVV10", "starting_structure": "a calculated one from the Alexandria database"}, "values": {"magnetic_order": "ferromagnetic", "kind_of_order_is_decided_in_this_method": true, "net_moment_μB_per_formula_unit": 0.73, "magnetisation_T": 0.12, "site_moments_μB": {"Rh": 0.51}, "spin_polarisation_at_fermi_level_percent": -59, "list_of_orders": [{"order": "parallel spins", "energy_meV_per_magnetic_atom": 0}, {"order": "spins opposed in half of the Rh–Rh pairs at 8.48 Å", "energy_meV_per_magnetic_atom": 16.9}, {"order": "spins opposed in all of the Rh–Rh pairs at 8.48 Å", "energy_meV_per_magnetic_atom": 33}, {"order": "no moments", "energy_meV_per_magnetic_atom": 54}]}, "ground_state": {"method": "r²SCAN+rVV10", "program": "dft", "energy_above_hull_meV_per_atom": 11}, "notes_on_the_results": {"notes": ["By their coarse meshes of k-points, the list's energies can be several meV off.", "The polarisation is averaged over about 0.1 eV, and is negative since it favours the minority spin.", "This is the lowest state found from 11 collinear starts. The list's distances and energies, per Rh, are from rougher runs with fewer k-points, on the structure relaxed from parallel spins. With the two compared states relaxed and with the full k-points, the best other state of short period lies 30 meV per Rh higher. An order that turns over less often, as with two layers up and two down, lies closer to parallel spins, at +15.9 meV per Rh with the full k-points, but isn't counted as the best other state.", "The ground state leaves out spin–orbit coupling, which is strong on Rh, and can change or remove the moments, and with them the order and any gap."]}}